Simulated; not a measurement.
{"series": "A free film of a compound in the phase monoclinic (P2₁/c) with (001) faces, 6 layers of cations thick, at its crystal's own lattice, with 2 × (HCl taken up) on each face of the cell", "what_changes": "the compound", "about": "These values are gathered from the members' own records, and the series may have further members that aren't given here. A pair of members is compared in the methods that have both. The methods disagree on it if two put it in opposite orders, each by more than any stated margin, and it's otherwise too close to tell if one is within that margin. Signs are counted likewise. A percentage is null where the mean size is within the margin. Agreement between methods doesn't show that they're right.", "quantities": [{"quantity": "the mean surface energy of its two faces, against free HCl at 0 K, in J/m²", "methods_and_checks": ["Single points, in VASP unless another code is named, on r²SCAN+rVV10 structures that the learned potential PET-MAD searched, at 0 K with static nuclei. One-shot HSE06 is HSE06's energy and levels on r²SCAN+rVV10's orbitals, without self-consistency. It hasn't been checked against measurements. A search with twice the effort, from another seed, found a lower form, by over 0.02 J/m², in 3 of 34 films with an ending or moved ions that keep their phase. The largest gain was 0.09 J/m², or 8% of their mean surface energy. The records give the forms so found, but a film with no such start may have missed as much."], "members": [{"member": "HfO2", "r²SCAN+rVV10": -0.072, "r²SCAN": -0.065, "PBEsol": -0.118, "LDA": -0.384, "one-shot HSE06": -0.02, "HSE06": -0.027}, {"member": "ZrO2", "r²SCAN+rVV10": -0.155, "r²SCAN": -0.143, "PBEsol": -0.17, "LDA": -0.423, "one-shot HSE06": -0.085, "HSE06": -0.089}, {"member": "Hf0.5Zr0.5O2", "r²SCAN+rVV10": -0.115, "r²SCAN": -0.105, "PBEsol": -0.145, "LDA": -0.406, "one-shot HSE06": -0.054, "HSE06": -0.06}], "agreement": {"margin": 0.02, "all methods": {"on_each_member's_sign": {"agree": 2, "disagree": 0, "too_close_to_tell": 1}, "on_each_pair's_order": {"agree": 2, "disagree": 0, "too_close_to_tell": 1}}, "r²SCAN against r²SCAN+rVV10": {"on_each_member's_sign": {"agree": 3, "disagree": 0}, "on_each_pair's_order": {"agree": 3, "disagree": 0}, "mean_difference": 0.00967, "mean_absolute_difference_as_percent_of_the_mean_size": 8.5, "mean_absolute_difference_in_changes_between_members_as_percent_of_their_mean_size": 6.0}, "PBEsol against r²SCAN+rVV10": {"on_each_member's_sign": {"agree": 3, "disagree": 0}, "on_each_pair's_order": {"agree": 3, "disagree": 0}, "mean_difference": -0.0303, "mean_absolute_difference_as_percent_of_the_mean_size": 26.6, "mean_absolute_difference_in_changes_between_members_as_percent_of_their_mean_size": 37.3}, "LDA against r²SCAN+rVV10": {"on_each_member's_sign": {"agree": 3, "disagree": 0}, "on_each_pair's_order": {"agree": 2, "disagree": 0, "too_close_to_tell": 1}, "mean_difference": -0.29, "mean_absolute_difference_as_percent_of_the_mean_size": 254.7, "mean_absolute_difference_in_changes_between_members_as_percent_of_their_mean_size": 53.0}, "one-shot HSE06 against r²SCAN+rVV10": {"on_each_member's_sign": {"agree": 2, "disagree": 0, "too_close_to_tell": 1}, "on_each_pair's_order": {"agree": 3, "disagree": 0}, "mean_difference": 0.061, "mean_absolute_difference_as_percent_of_the_mean_size": 53.5, "mean_absolute_difference_in_changes_between_members_as_percent_of_their_mean_size": 21.7}, "HSE06 against r²SCAN+rVV10": {"on_each_member's_sign": {"agree": 3, "disagree": 0}, "on_each_pair's_order": {"agree": 3, "disagree": 0}, "mean_difference": 0.0553, "mean_absolute_difference_as_percent_of_the_mean_size": 48.5, "mean_absolute_difference_in_changes_between_members_as_percent_of_their_mean_size": 25.3}}}, {"quantity": "the film's energy over the compound's usual crystal, against free HCl at 0 K, in meV per cation", "methods_and_checks": ["Single points, in VASP unless another code is named, on r²SCAN+rVV10 structures that the learned potential PET-MAD searched, at 0 K with static nuclei. One-shot HSE06 is HSE06's energy and levels on r²SCAN+rVV10's orbitals, without self-consistency. It hasn't been checked against measurements. A search with twice the effort, from another seed, found a lower form, by over 0.02 J/m², in 3 of 34 films with an ending or moved ions that keep their phase. The largest gain was 0.09 J/m², or 8% of their mean surface energy. The records give the forms so found, but a film with no such start may have missed as much."], "members": [{"member": "HfO2", "r²SCAN+rVV10": -19.8, "r²SCAN": -18.0, "PBEsol": -32.4, "LDA": -105.3, "one-shot HSE06": -5.6, "HSE06": -7.5}, {"member": "ZrO2", "r²SCAN+rVV10": -43.2, "r²SCAN": -40.0, "PBEsol": -47.5, "LDA": -118.2, "one-shot HSE06": -23.8, "HSE06": -25.0}, {"member": "Hf0.5Zr0.5O2", "r²SCAN+rVV10": -31.3, "r²SCAN": -28.8, "PBEsol": -40.1, "LDA": -112.1, "one-shot HSE06": -14.9, "HSE06": -16.6}], "agreement": {"margin": 3.0, "all methods": {"on_each_member's_sign": {"agree": 3, "disagree": 0}, "on_each_pair's_order": {"agree": 3, "disagree": 0}}, "r²SCAN against r²SCAN+rVV10": {"on_each_member's_sign": {"agree": 3, "disagree": 0}, "on_each_pair's_order": {"agree": 3, "disagree": 0}, "mean_difference": 2.5, "mean_absolute_difference_as_percent_of_the_mean_size": 8.0, "mean_absolute_difference_in_changes_between_members_as_percent_of_their_mean_size": 6.0}, "PBEsol against r²SCAN+rVV10": {"on_each_member's_sign": {"agree": 3, "disagree": 0}, "on_each_pair's_order": {"agree": 3, "disagree": 0}, "mean_difference": -8.57, "mean_absolute_difference_as_percent_of_the_mean_size": 27.3, "mean_absolute_difference_in_changes_between_members_as_percent_of_their_mean_size": 35.5}, "LDA against r²SCAN+rVV10": {"on_each_member's_sign": {"agree": 3, "disagree": 0}, "on_each_pair's_order": {"agree": 3, "disagree": 0}, "mean_difference": -80.4, "mean_absolute_difference_as_percent_of_the_mean_size": 255.9, "mean_absolute_difference_in_changes_between_members_as_percent_of_their_mean_size": 44.9}, "one-shot HSE06 against r²SCAN+rVV10": {"on_each_member's_sign": {"agree": 3, "disagree": 0}, "on_each_pair's_order": {"agree": 3, "disagree": 0}, "mean_difference": 16.7, "mean_absolute_difference_as_percent_of_the_mean_size": 53.0, "mean_absolute_difference_in_changes_between_members_as_percent_of_their_mean_size": 22.2}, "HSE06 against r²SCAN+rVV10": {"on_each_member's_sign": {"agree": 3, "disagree": 0}, "on_each_pair's_order": {"agree": 3, "disagree": 0}, "mean_difference": 15.1, "mean_absolute_difference_as_percent_of_the_mean_size": 47.9, "mean_absolute_difference_in_changes_between_members_as_percent_of_their_mean_size": 25.2}}}, {"quantity": "the film's gap, in eV", "methods_and_checks": ["Single points, in VASP unless another code is named, on r²SCAN+rVV10 structures that the learned potential PET-MAD searched, at 0 K with static nuclei. One-shot HSE06 is HSE06's energy and levels on r²SCAN+rVV10's orbitals, without self-consistency. The crystals' ionisation energies in HSE06, one-shot or self-consistent, against 9 from photoemission on oxides and GaN: 7% off on average (our mark is 10%), and 3 are too large in size; the changes between them are 71% off (mark 50%), and 24 of 27 go the right way. This missed our marks. A search with twice the effort, from another seed, found a lower form, by over 0.02 J/m², in 3 of 34 films with an ending or moved ions that keep their phase. The largest gain was 0.09 J/m², or 8% of their mean surface energy. The records give the forms so found, but a film with no such start may have missed as much. With hydrogen on the faces, the levels depend on which of several nearly tied arrangements is lowest. In 33 of our first 94 watered films with several forms, those within 0.1 eV of each other differed by over 0.5 eV in the vacuum's step, and by up to 1.9 eV, or 30% of an ionisation energy. One-shot gaps are wider than self-consistent ones by 10% in TiO2, 32% in CeO2, and within 5% of them in our other compounds that had both."], "members": [{"member": "HfO2", "r²SCAN+rVV10": 3.8, "one-shot HSE06": 4.92, "HSE06": 4.77}, {"member": "ZrO2", "r²SCAN+rVV10": 3.44, "one-shot HSE06": 4.54, "HSE06": 4.39}, {"member": "Hf0.5Zr0.5O2", "r²SCAN+rVV10": 3.49, "one-shot HSE06": 4.6, "HSE06": 4.45}], "agreement": {"margin": 0.05, "all methods": {"on_each_member's_sign": {"agree": 3, "disagree": 0}, "on_each_pair's_order": {"agree": 2, "disagree": 0, "too_close_to_tell": 1}}, "one-shot HSE06 against r²SCAN+rVV10": {"on_each_member's_sign": {"agree": 3, "disagree": 0}, "on_each_pair's_order": {"agree": 2, "disagree": 0, "too_close_to_tell": 1}, "mean_difference": 1.11, "mean_absolute_difference_as_percent_of_the_mean_size": 31.0, "mean_absolute_difference_in_changes_between_members_as_percent_of_their_mean_size": 5.6}, "HSE06 against r²SCAN+rVV10": {"on_each_member's_sign": {"agree": 3, "disagree": 0}, "on_each_pair's_order": {"agree": 2, "disagree": 0, "too_close_to_tell": 1}, "mean_difference": 0.96, "mean_absolute_difference_as_percent_of_the_mean_size": 26.8, "mean_absolute_difference_in_changes_between_members_as_percent_of_their_mean_size": 5.6}}}, {"quantity": "the crystal's ionisation energy through the film's faces, as their mean, in eV", "methods_and_checks": ["Single points, in VASP unless another code is named, on r²SCAN+rVV10 structures that the learned potential PET-MAD searched, at 0 K with static nuclei. One-shot HSE06 is HSE06's energy and levels on r²SCAN+rVV10's orbitals, without self-consistency. The crystals' ionisation energies in HSE06, one-shot or self-consistent, against 9 from photoemission on oxides and GaN: 7% off on average (our mark is 10%), and 3 are too large in size; the changes between them are 71% off (mark 50%), and 24 of 27 go the right way. This missed our marks. A search with twice the effort, from another seed, found a lower form, by over 0.02 J/m², in 3 of 34 films with an ending or moved ions that keep their phase. The largest gain was 0.09 J/m², or 8% of their mean surface energy. The records give the forms so found, but a film with no such start may have missed as much. With hydrogen on the faces, the levels depend on which of several nearly tied arrangements is lowest. In 33 of our first 94 watered films with several forms, those within 0.1 eV of each other differed by over 0.5 eV in the vacuum's step, and by up to 1.9 eV, or 30% of an ionisation energy. One-shot gaps are wider than self-consistent ones by 10% in TiO2, 32% in CeO2, and within 5% of them in our other compounds that had both."], "members": [{"member": "HfO2", "r²SCAN+rVV10": 8.95, "one-shot HSE06": 9.69, "HSE06": 9.7}, {"member": "ZrO2", "r²SCAN+rVV10": 8.99, "one-shot HSE06": 9.73, "HSE06": 9.74}, {"member": "Hf0.5Zr0.5O2", "r²SCAN+rVV10": 8.97, "one-shot HSE06": 9.7, "HSE06": 9.71}], "agreement": {"margin": 0.05, "all methods": {"on_each_member's_sign": {"agree": 3, "disagree": 0}, "on_each_pair's_order": {"agree": 0, "disagree": 0, "too_close_to_tell": 3}}, "one-shot HSE06 against r²SCAN+rVV10": {"on_each_member's_sign": {"agree": 3, "disagree": 0}, "on_each_pair's_order": {"agree": 0, "disagree": 0, "too_close_to_tell": 3}, "mean_difference": 0.737, "mean_absolute_difference_as_percent_of_the_mean_size": 8.2, "mean_absolute_difference_in_changes_between_members_as_percent_of_their_mean_size": null}, "HSE06 against r²SCAN+rVV10": {"on_each_member's_sign": {"agree": 3, "disagree": 0}, "on_each_pair's_order": {"agree": 0, "disagree": 0, "too_close_to_tell": 3}, "mean_difference": 0.747, "mean_absolute_difference_as_percent_of_the_mean_size": 8.3, "mean_absolute_difference_in_changes_between_members_as_percent_of_their_mean_size": null}}}, {"quantity": "the energy of the change from the bare film, against free HCl at 0 K, in eV for each (HCl taken up)", "methods_and_checks": ["Single points, in VASP unless another code is named, on r²SCAN+rVV10 structures that the learned potential PET-MAD searched, at 0 K with static nuclei. One-shot HSE06 is HSE06's energy and levels on r²SCAN+rVV10's orbitals, without self-consistency. It hasn't been checked against measurements. A search with twice the effort, from another seed, found a lower form, by over 0.02 J/m², in 3 of 34 films with an ending or moved ions that keep their phase. The largest gain was 0.09 J/m², or 8% of their mean surface energy. The records give the forms so found, but a film with no such start may have missed as much."], "members": [{"member": "HfO2", "r²SCAN+rVV10": -1.732, "r²SCAN": -1.508, "PBEsol": -1.495, "LDA": -1.951, "one-shot HSE06": -1.347, "HSE06": -1.349}, {"member": "ZrO2", "r²SCAN+rVV10": -1.659, "r²SCAN": -1.443, "PBEsol": -1.438, "LDA": -1.896, "one-shot HSE06": -1.308, "HSE06": -1.312}, {"member": "Hf0.5Zr0.5O2", "r²SCAN+rVV10": -1.693, "r²SCAN": -1.474, "PBEsol": -1.465, "LDA": -1.919, "one-shot HSE06": -1.326, "HSE06": -1.329}], "agreement": {"margin": 0.03, "all methods": {"on_each_member's_sign": {"agree": 3, "disagree": 0}, "on_each_pair's_order": {"agree": 1, "disagree": 0, "too_close_to_tell": 2}}, "r²SCAN against r²SCAN+rVV10": {"on_each_member's_sign": {"agree": 3, "disagree": 0}, "on_each_pair's_order": {"agree": 3, "disagree": 0}, "mean_difference": 0.22, "mean_absolute_difference_as_percent_of_the_mean_size": 13.0, "mean_absolute_difference_in_changes_between_members_as_percent_of_their_mean_size": 11.0}, "PBEsol against r²SCAN+rVV10": {"on_each_member's_sign": {"agree": 3, "disagree": 0}, "on_each_pair's_order": {"agree": 1, "disagree": 0, "too_close_to_tell": 2}, "mean_difference": 0.229, "mean_absolute_difference_as_percent_of_the_mean_size": 13.5, "mean_absolute_difference_in_changes_between_members_as_percent_of_their_mean_size": 21.9}, "LDA against r²SCAN+rVV10": {"on_each_member's_sign": {"agree": 3, "disagree": 0}, "on_each_pair's_order": {"agree": 2, "disagree": 0, "too_close_to_tell": 1}, "mean_difference": -0.227, "mean_absolute_difference_as_percent_of_the_mean_size": 13.4, "mean_absolute_difference_in_changes_between_members_as_percent_of_their_mean_size": 24.7}, "one-shot HSE06 against r²SCAN+rVV10": {"on_each_member's_sign": {"agree": 3, "disagree": 0}, "on_each_pair's_order": {"agree": 1, "disagree": 0, "too_close_to_tell": 2}, "mean_difference": 0.368, "mean_absolute_difference_as_percent_of_the_mean_size": 21.7, "mean_absolute_difference_in_changes_between_members_as_percent_of_their_mean_size": 46.6}, "HSE06 against r²SCAN+rVV10": {"on_each_member's_sign": {"agree": 3, "disagree": 0}, "on_each_pair's_order": {"agree": 1, "disagree": 0, "too_close_to_tell": 2}, "mean_difference": 0.365, "mean_absolute_difference_as_percent_of_the_mean_size": 21.5, "mean_absolute_difference_in_changes_between_members_as_percent_of_their_mean_size": 49.3}}}, {"quantity": "the mean surface stress, in N/m", "methods_and_checks": ["Single points, in VASP unless another code is named, on r²SCAN+rVV10 structures that the learned potential PET-MAD searched, at 0 K with static nuclei. One-shot HSE06 is HSE06's energy and levels on r²SCAN+rVV10's orbitals, without self-consistency. It hasn't been checked against measurements. A search with twice the effort, from another seed, found a lower form, by over 0.02 J/m², in 3 of 34 films with an ending or moved ions that keep their phase. The largest gain was 0.09 J/m², or 8% of their mean surface energy. The records give the forms so found, but a film with no such start may have missed as much."], "members": [{"member": "HfO2", "r²SCAN+rVV10": -3.08}, {"member": "ZrO2", "r²SCAN+rVV10": -2.6}, {"member": "Hf0.5Zr0.5O2", "r²SCAN+rVV10": -2.88}]}]}